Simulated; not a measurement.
{"series": "HfI*, on the clean faces of conductors", "what_changes": "the face", "about": "These values are gathered from the members' own records, and the series may have further members that aren't given here. A pair of members is compared in the methods that have both. The methods disagree on it if two put it in opposite orders, each by more than any stated margin, and it's otherwise too close to tell if one is within that margin. Signs are counted likewise. A percentage is null where the mean size is within the margin. Agreement between methods doesn't show that they're right.", "quantities": [{"quantity": "the energy of Hf(solid) + HI(g) → HfI* + 0.5 H2(g), in eV", "methods_and_checks": ["Plane-wave PAW DFT. rev-vdW-DF2 made the structures and vibrations, from starts that learned potentials proposed, and r²SCAN+rVV10, optB88-vdW and RPBE are single points on those structures. optB88-vdW is close kin to rev-vdW-DF2, so their agreement shows little, and RPBE has no dispersion, so it binds large fragments too weakly. A star marks what is adsorbed. Each fragment is alone in its cell on a clean face, where a film that grows is crowded and rough. Energies are electronic, with no zero-point energy unless they say so. Against 9 binding energies of H, O and small molecules on Ru, Rh and Ir, derived from measurements, the mean absolute error was 0.33 eV (29% of the mean size) in rev-vdW-DF2, 0.49 (43%) in r²SCAN+rVV10, 0.33 (29%) in optB88-vdW and 0.29 (25%) in RPBE. In rev-vdW-DF2, all of them were too strong. RPBE's error is mostly that of NH₃ and two alkanes, which it binds too weakly or not at all. In rev-vdW-DF2, 7 differences between them of over 0.2 eV (0.61 on average) were 25% off, and 100% had the right sign. So rev-vdW-DF2 missed our pass mark (0.2 eV and 25%, with differences under 50% off and 85% right in sign). Trends between faces are barely tested. No measured case had a halogen, a precursor or a large ligand, or was on Mo or a compound. In all 26 whole reactions that were checked against tabulated enthalpies (of metal halides, carbonyls and RuO₄), all four methods put the way from the gaseous precursor to the film too far uphill, by a mean 1.6 to 1.9 eV a molecule (47% to 57% of the mean size). Their spread doesn't show this error, and how it's shared among the steps is unknown."], "members": [{"member": "HfN(100)", "rev-vdW-DF2": -0.82, "r²SCAN+rVV10": -1.16, "optB88-vdW": -1.02, "RPBE": -0.33}, {"member": "HfSi(210)", "rev-vdW-DF2": -1.33, "r²SCAN+rVV10": -1.34, "optB88-vdW": -1.36, "RPBE": -0.92}], "agreement": {"margin": 0.05, "all methods but RPBE": {"on_each_member's_sign": {"agree": 2, "disagree": 0}, "on_each_pair's_order": {"agree": 1, "disagree": 0}}, "all methods": {"on_each_member's_sign": {"agree": 2, "disagree": 0}, "on_each_pair's_order": {"agree": 1, "disagree": 0}}, "r²SCAN+rVV10 against rev-vdW-DF2": {"on_each_member's_sign": {"agree": 2, "disagree": 0}, "on_each_pair's_order": {"agree": 1, "disagree": 0}, "mean_difference": -0.175, "mean_absolute_difference_as_percent_of_the_mean_size": 16.3, "mean_absolute_difference_in_changes_between_members_as_percent_of_their_mean_size": 64.7}, "optB88-vdW against rev-vdW-DF2": {"on_each_member's_sign": {"agree": 2, "disagree": 0}, "on_each_pair's_order": {"agree": 1, "disagree": 0}, "mean_difference": -0.115, "mean_absolute_difference_as_percent_of_the_mean_size": 10.7, "mean_absolute_difference_in_changes_between_members_as_percent_of_their_mean_size": 33.3}, "RPBE against rev-vdW-DF2": {"on_each_member's_sign": {"agree": 2, "disagree": 0}, "on_each_pair's_order": {"agree": 1, "disagree": 0}, "mean_difference": 0.45, "mean_absolute_difference_as_percent_of_the_mean_size": 41.9, "mean_absolute_difference_in_changes_between_members_as_percent_of_their_mean_size": 15.7}}}]}